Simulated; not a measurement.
{"formula": "CoSnS", "space_group": "P2_1/c", "property": "elastic stiffness", "method": {"name": "r²SCAN, from the stresses under strains of about 1% with the atoms relaxed, at 0 K", "program": "dft", "known_error": "In our tests of r²SCAN on semiconductors and insulators without moments, the bulk modulus was typically 6% from the measured one (167 crystals), and the shear modulus 4%, mostly too high (57). The strained cells have tetrahedra with Blöchl's correction."}, "notes": ["The constants are the independent ones, in Voigt's notation, with x along a and y in the plane of a and b.", "The first three moduli are a polycrystal's, as Hill's means of Reuss's and Voigt's bounds, and they give the sound speeds and the Debye temperature. The hydrostatic bulk modulus is a single crystal's, in the limit of zero pressure. The minimum conductivity is Cahill's estimate of what vibrations alone would carry in the same solid fully disordered, at high temperature, and isn't the crystal's.", "An elastically stable crystal can still have unstable vibrations.", "The values leave out spin–orbit coupling.", "The remaining notes are on the crystal's structure and ground state.", "r²SCAN puts the magnetic metals Cr, Fe and Co too low in energy beside many of their compounds, so this crystal's energy above the hull may be too high."], "caution": "The crystal's structure or ground state is in some doubt; see the notes after the results.", "structure": {"cell": {"a": 6.027, "b": 5.924, "c": 6.02, "beta": 112.75}, "sites": [["Co", "4e", 0.1923, 0.0201, 0.192], ["Sn", "4e", 0.3534, 0.6351, 0.1282], ["S", "4e", 0.1436, 0.1373, 0.8278]], "relaxed_in": "r²SCAN", "starting_structure": "a guess, made by putting other elements into another crystal's structure, and relaxing or resizing it with learned potentials"}, "values": {"bulk_modulus_GPa": 119, "shear_modulus_GPa": 84.0, "young_modulus_GPa": 204, "poisson_ratio": 0.21, "elastically_stable": true, "elastic_constants_GPa": {"C11": 234, "C12": 65.0, "C13": 54.8, "C22": 259, "C23": 54.8, "C33": 235, "C44": 84.0, "C55": 69.8, "C66": 96.7, "C15": 17.5, "C25": -17.9, "C35": -20.8, "C46": -20.7}, "density_g_per_cm3": 7.03, "hydrostatic_bulk_modulus_GPa": 119, "bulk_modulus_bounds_GPa": [119, 120], "shear_modulus_bounds_GPa": [81.0, 87.0], "universal_anisotropy_index": 0.38, "bulk_over_shear_modulus": 1.42, "young_moduli_along_x_y_z_GPa": [201, 229, 209], "linear_compressibilities_along_x_y_z_per_TPa": [2.77, 2.57, 3.09], "longitudinal_sound_speed_km_per_s": 5.73, "transverse_sound_speed_km_per_s": 3.46, "mean_sound_speed_km_per_s": 3.82, "debye_temperature_K": 447, "minimum_lattice_thermal_conductivity_W_per_m_K": 1.1}, "ground_state": {"method": "r²SCAN", "program": "dft", "energy_above_hull_meV_per_atom": 4, "magnetic_order": "none"}, "notes_on_the_results": {"notes": ["The remaining notes are on the crystal's structure and ground state.", "An estimate puts this formula's other structure higher. It rests on a stored DFT result in the DFT code's r²SCAN+rVV10, shifted by a fit to the scale of the DFT code's r²SCAN. Only the shift depends on a structure that a learned potential relaxed.", "In r²SCAN, a gap as narrow as this crystal's is often half the real one, or less."]}, "run_times": {"this_property": ["r²SCAN relaxation in a fixed cell for the elastic constants, 8 runs (12 atoms, 1,452 k-points): from 45 s to 91 s (both of those: 4 steps) on 16 vCPUs (AMD EPYC), summing to 8.9 min."]}}